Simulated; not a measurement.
{"step": "CHCOH* → CCOH* + H*", "face": "Ru(10-11)", "about": "Part of a network of reactions for the thermal atomic layer deposition of Ru on itself. The slab was cut from the crystal at rev-vdW-DF2's lattice (a = 2.711, c = 4.276 Å), and is 6.5 Å thick, with its lowest 50% of atoms held. In rev-vdW-DF2 its surface energy is 10% above that of the lowest face that was tried, (0001). In rev-vdW-DF2's tests of this slab with Cl, CO and an adatom, a finer k-mesh than the energies' moved an energy of adsorption by up to 0.02 eV (1.0%), a wider cell (where the site was the same) by 0.008 eV (0.4%), and more held layers by 0.09 eV (4.8%), where the percentages are of those energies' mean size.", "method": "Plane-wave PAW DFT in our DFT code. rev-vdW-DF2 made the structures and vibrations, from starts that learned potentials proposed, and r²SCAN+rVV10, optB88-vdW and RPBE are single points on those structures. optB88-vdW is close kin to rev-vdW-DF2, so their agreement shows little, and RPBE has no dispersion, so it binds large fragments too weakly. A star marks what is adsorbed. Each fragment is alone in its cell on a clean face, where a film that grows is crowded and rough. Energies are electronic, with no zero-point energy unless they say so. The slab is Ru56, with its lowest 28 atoms held, in a cell of 0.93 nm² by 22.5 Å, with a dipole correction. Its k-mesh is 2×2 shifted for structures and 3×3 for energies, which are extrapolated from a Gaussian smearing of 0.2 eV. Each energy had a search for lower electronic states. rev-vdW-DF2's also tested for a magnet, and the other methods have spin only where it found one. Wavenumbers are with the slab held still, so by the reduced mass the stretch of a bond to one of its atoms is too low, by up to about half where that atom is much the lighter. Reactants and products are each at their lowest found, and apart, from runs that aren't among those timed here. Free molecules and solids were relaxed in rev-vdW-DF2 too, in cells and meshes of their own, and each method has one cutoff for them and the slab. Atoms count as bonded within 1.22 times the sum of their covalent radii plus 0.1 Å, and hollows of different stacking aren't told apart.", "search": "The learned potential PET-MAD began 18 scans and 40 guesses with the bonds half made, and refined the lowest, which it also tried at 24 other places. Another learned potential climbed from 32 copies of the lowest tops. DFT tried 3 of the lowest paths, and a lower one may exist. Moves between sites and conformers are taken to be faster than the step. One calculator jumped between all these structures, which is the likely cause of any warning on its trajectory's energy.", "known_errors": ["Against 15 barriers of small molecules on Ru, Rh, Ir and NiAl, derived from measurements (three are those of functionals that match molecular beams, one of them RPBE), the mean absolute error was 0.41 eV (46% of the mean size) in rev-vdW-DF2, 0.50 (55%) in r²SCAN+rVV10, 0.35 (39%) in optB88-vdW and 0.16 (18%) in RPBE. On average rev-vdW-DF2 put the 7 from the gas 0.56 eV (77%) too low, the 5 splittings on the surface 0.29 eV (31%) too low and the 3 recombinations 0.28 eV (22%) too high. In rev-vdW-DF2, 29 differences between them of over 0.2 eV (0.87 on average) were 58% off, and 86% had the right sign. So rev-vdW-DF2 missed our pass mark (0.2 eV and 25%, with differences under 50% off and 85% right in sign). RPBE met it. Trends between faces are barely tested. No measured case had a halogen, a precursor or a large ligand, or was on Mo or a silicide.", "A random 162 steps were searched again on PET-MAD alone, about three times as hard and from another seed. In rev-vdW-DF2 its top was over 0.1 eV lower (about 14% of a typical barrier) in 24, and that much higher in 11. Only 10 of the lower ones were converged saddles that lead to the products, and those were at most 0.5 eV lower.", "As a test of the program alone, VASP made r²SCAN+rVV10 single points on the same structures for 1099 steps of smaller fragments without spin. Its barriers differed from our DFT code's by a mean 0.004 eV (0.6% of their mean size), and by at most 0.03."], "outcome": "The top is a saddle that was converged on DFT's forces, with a negative curvature along its mode. DFT relaxations from its two sides gave the structures before and after it. Those could stop at 0.05 eV/Å, so either may be a shelf and no true minimum.", "top_above_the_reactants_eV": {"rev-vdW-DF2": 0.67, "r²SCAN+rVV10": 0.63, "optB88-vdW": 0.78, "RPBE": 0.7, "range": "0.15 eV, 22% of their mean size (0.15 eV without RPBE)"}, "top_above_the_free_molecule_eV": {"rev-vdW-DF2": -3.3, "r²SCAN+rVV10": -3.62, "optB88-vdW": -3.08, "RPBE": -2.36, "range": "1.26 eV, 41% of their mean size (0.54 eV without RPBE)", "signs": "agree"}, "reaction_energy_eV": {"rev-vdW-DF2": -0.17, "r²SCAN+rVV10": -0.29, "optB88-vdW": -0.04, "RPBE": -0.13, "range": "0.25 eV, 159% of their mean size (0.25 eV without RPBE)", "signs": "agree"}, "rates": {"about": "By transition-state theory, at kT/h over the highest in free energy of the top and the two sides, with no tunnelling, diffusion or count of equivalent paths. Where two fragments meet, a constant is per site, and is to be multiplied by both coverages. The adsorbate's atoms vibrate harmonically on a rigid slab, with imaginary modes and those under 50 cm⁻¹ raised to that, which understates the entropy of what is loosely bound.", "°C": [200, 300, 400], "forward": {"rev-vdW-DF2_zero_point_change_to_the_top_eV": -0.14, "rev-vdW-DF2_prefactor_over_the_top_at_300_°C_per_s": "1.1e+13", "log10_rate_constant_per_s": {"rev-vdW-DF2": [7.3, 8.4, 9.1], "r²SCAN+rVV10": [7.8, 8.8, 9.5], "optB88-vdW": [6.1, 7.4, 8.3], "RPBE": [7.0, 8.2, 8.9], "range": [1.7, 1.4, 1.2], "range_without_RPBE": [1.7, 1.4, 1.2]}}, "backward": {"rev-vdW-DF2_zero_point_change_to_the_top_eV": -0.03, "rev-vdW-DF2_prefactor_over_the_top_at_300_°C_per_s": "1.1e+13", "log10_rate_constant_per_s": {"rev-vdW-DF2": [4.3, 5.9, 7.0], "r²SCAN+rVV10": [3.5, 5.2, 6.4], "optB88-vdW": [4.5, 6.1, 7.1], "RPBE": [4.4, 6.0, 7.1], "range": [1.0, 0.9, 0.7], "range_without_RPBE": [1.0, 0.9, 0.7]}}, "from_the_gas": {"about": "Of an ideal gas that is trapped at every collision, and then either leaves or takes this step, on 15 sites a nm².", "collisions_per_site_and_s_at_10_Pa": [12000.0, 11000.0, 10000.0], "log10_chance_per_collision": {"rev-vdW-DF2": [0.0, 0.0, 0.0], "r²SCAN+rVV10": [0.0, 0.0, 0.0], "optB88-vdW": [0.0, 0.0, 0.0], "RPBE": [0.0, 0.0, 0.0], "range": [0.0, 0.0, 0.0], "range_without_RPBE": [0.0, 0.0, 0.0]}}}, "in_rev-vdW-DF2": {"apart": {"CHCOH*": "C to 2 Ru (×2)", "CCOH*": "C to 4 Ru; C to 2 Ru", "H*": "H to 3 Ru"}, "along_the_path": {"before": {"eV_against_the_top_on_the_structures_mesh": -0.69, "parting_C1–H2_Å": 1.1, "bonded": "C to 2 Ru (×2)"}, "top": {"eV_against_the_top_on_the_structures_mesh": 0.0, "parting_C1–H2_Å": 1.52, "bonded": "C to 4 Ru; H to 1 Ru; C to 2 Ru"}, "after": {"eV_against_the_top_on_the_structures_mesh": -0.79, "parting_C1–H2_Å": 2.96, "bonded": "C to 4 Ru; H to 3 Ru; C to 2 Ru"}}, "at_the_top": {"bonds_to_the_slab_Å": {"C1–Ru(s)": [2.0, 2.11, 2.3, 2.46], "H2–Ru(s)": [1.7], "C3–Ru(s)": [2.04, 2.22]}, "own_bonds_Å": {"C1–C3": 1.4, "C3–O4": 1.34, "O4–H5": 0.98}, "bader_charge_e": -0.6, "bader_charges_e": {"C1": -0.43, "H2": -0.02, "C3": 0.34, "O4": -1.06, "H5": 0.57}, "work_function_eV": {"clean": 5.2, "with_it": 4.94}, "d_band_centre_of_the_bonded_atoms_when_clean_eV": -1.38, "largest_move_of_a_slab_atom_Å": 0.14, "wavenumbers_cm-1": "846i 99 160 233 252 344 366 462 482 669 1012 1215 1440 1718 3591", "structure_Å": "C1 0.00 0.00 0.98; H2 1.19 0.82 1.46; C3 -0.18 -1.26 1.56; O4 0.07 -1.63 2.82; H5 -0.14 -2.58 2.90; Ru(s) 1.10 -1.64 -0.22; Ru(s) 1.16 1.12 -0.21; Ru(s) -1.53 1.11 0.04; Ru(s) -1.56 -1.70 0.13"}}, "notes": ["No barrier was sought between the gas and its adsorbed state."], "run_times": ["a search for a fragment's poses with the learned potential PET-MAD (61 atoms): 287 s on 16 vCPUs (AMD EPYC).", "a search for a step's saddles with the learned potential PET-MAD (61 atoms): 827 s on 16 vCPUs (Intel Xeon).", "rev-vdW-DF2 search for a saddle and its ends in our DFT code, with the learned potential PET-MAD choosing the steps (61 atoms): 1,959 s on 16 vCPUs (Intel Xeon).", "rev-vdW-DF2 relaxation of a slab in our DFT code (56 atoms): 27 s on 16 vCPUs (AMD EPYC).", "rev-vdW-DF2 single point on a slab in our DFT code, with a search for lower electronic states, 3 runs (56 to 61 atoms): 19 to 218 s each on 16 vCPUs (AMD EPYC).", "r²SCAN+rVV10 single point on a slab in our DFT code, with a search for lower electronic states, 2 runs (56 to 61 atoms): 134 to 176 s each on 16 vCPUs (AMD EPYC, Intel Xeon).", "optB88-vdW single point on a slab in our DFT code, with a search for lower electronic states, 2 runs (56 to 61 atoms): 39 to 45 s each on 16 vCPUs (AMD EPYC).", "RPBE single point on a slab in our DFT code, with a search for lower electronic states, 2 runs (56 to 61 atoms): 37 to 65 s each on 16 vCPUs (Intel Xeon).", "searches for saddles and their ends with a learned potential, and not DFT (61 atoms): 20 s on one shared H100.", "rev-vdW-DF2 force constants of an adsorbate by finite differences in our DFT code (61 atoms): 985 s on 16 vCPUs (Intel Xeon)."]}